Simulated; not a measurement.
{"formula": "Zr2NiAl8", "space_group": "P4/mmm", "property": "orbital make-up of the electronic states", "method": {"name": "r²SCAN, with Löwdin's projections of the states", "program": "our DFT code", "known_error": "In our tests on 61 crystals, our DFT code and VASP agreed within 0.05 eV on a centre and 1 point on a share nine times in ten, but another choice of orbitals often changes a share by 10 to 60% of itself, and typically moves a centre by 0.1 eV, or by 0.3 for an early metal's d and 0.7 for a metal's p."}, "notes": ["Our DFT code projects the states on free atoms' orbitals, made orthogonal by Löwdin's method, and our own script averages over energy, so counts and shares are approximate.", "A shell's centre is the mean energy of the middle 80% of its filled states, over all its element's atoms, and its marks are the means around their 10% and 90% points. Its count includes its share of the bonds, so a formally empty shell has one too.", "Energies are from the Fermi level, and states are counted down to −12 eV, or −17 for Zr 4d and Al 3p. A shell may have gaps between its marks, so its centre is a mean and needn't be a level. Weight in a distant band can pull a mark far out, and the centre too.", "Densities of states are of both spins, and are converged to about 5%, except beside narrow peaks and in dips. Those at the Fermi level are averaged over about 0.1 eV, so beside a steep edge they take in its tail.", "The rest of the states lies in shells that aren't named, such as most elements' outer s, or in no orbital, as between the atoms. Most metals' empty p shells aren't projected on, so their neighbours' counts and shares take in part of that weight."], "structure": {"cell": {"a": 4.097, "c": 10.778}, "sites": [["Zr", "2g", 0, 0, 0.3142], ["Ni", "1a", 0, 0, 0], ["Al", "2e", 0, 0.5, 0.5], ["Al", "2h", 0.5, 0.5, 0.3063], ["Al", "4i", 0, 0.5, 0.1219]], "relaxed_in": "r²SCAN", "starting_structure": "a calculated one from the Alexandria database"}, "values": {"filled_shells": {"Zr 4d": {"electrons_per_atom": 3.5, "centre_eV": -2.79, "lower_mark_eV": -5.9, "upper_mark_eV": -0.6}, "Ni 3d": {"electrons_per_atom": 8.9, "centre_eV": -3.08, "lower_mark_eV": -4.2, "upper_mark_eV": -1.8}, "Al 3p": {"electrons_per_atom": 2.1, "centre_eV": -4.04, "lower_mark_eV": -8.0, "upper_mark_eV": -1.2}}, "states_at_the_fermi_level_per_eV_per_atom": 0.38, "mean_states_per_eV_per_atom_in_ranges_from_the_fermi_level": {"−1.5 to 0 eV": 0.28, "−0.3 to 0 eV": 0.31, "0 to 0.3 eV": 0.38, "0 to 1.5 eV": 0.45}, "shares_at_the_fermi_level_percent": {"Al 3p": 40, "Zr 4d": 36, "Ni 3d": 7, "the rest": 17}, "states_at_the_fermi_level_per_eV_per_atom_of_its_element": {"Zr 4d": 0.74, "Ni 3d": 0.3, "Al 3p": 0.21}}, "ground_state": {"method": "r²SCAN", "program": "our DFT code", "energy_above_hull_meV_per_atom": 19, "magnetic_order": "none"}, "notes_on_the_results": {"notes": ["Within 1.5 eV of the Fermi level the density of states, per eV and atom and averaged over about 0.1 eV, is highest (0.56) at +1.35 eV. Within 1.5 eV of the Fermi level it is lowest (0.25) at −0.30 eV."]}, "run_times": {"this_property": ["Our DFT code, r²SCAN single point with density of states (11 atoms, 324 k-points, 1,536-point k-mesh for the density of states): 12 s on 16 vCPUs (AMD EPYC)."]}}